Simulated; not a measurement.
{"formula": "C16H8Br2F4N2", "space_group": "P-1", "property": "Bader charges", "method": {"name": "r²SCAN+rVV10, with Bader's analysis of the density", "program": "our DFT code", "known_error": "In our tests on over 100 crystals, our DFT code's and VASP's mean charges of an element differed by 0.01 e in the median, and by about 0.3 e at most, in perchlorates, where our DFT code's match a calculation with all the electrons."}, "notes": ["Sites are numbered by element in the order of the structure's list, and are given only where an element's atoms differ by 0.05 e or more.", "A Bader charge is not an oxidation state: in a salt it's usually smaller, and in an alloy it also counts how the atoms share the space.", "Our own script averages the atoms' charges, and gives any maximum of the density on a bond between two like atoms of a non-metal or metalloid to those atoms.", "The remaining notes are on the crystal's structure and ground state.", "In a crystal of molecules, the gap in r²SCAN+rVV10 was typically 35 to 45% narrower than by G₀W₀ in our tests."], "values": {"mean_charges_e": {"C": 0.28, "H": 0.08, "N": -1.29, "Br": 0.06, "F": -0.68}, "charges_of_unlike_sites_e": {"C1": 0.64, "C2": 0.63, "C3": 0.0, "C4": -0.03, "C5": -0.04, "C6": -0.03, "C7": 0.56, "C8": 0.54}, "mean_basin_volumes_Å3": {"C": 9.6, "H": 6.4, "N": 14.8, "Br": 33.2, "F": 16.0}}, "structure": {"cell": {"a": 6.712, "b": 7.54, "c": 8.591, "alpha": 108.36, "beta": 96.68, "gamma": 108.71}, "sites": [["C", "2i", 0.004, 0.095, 0.3865], ["C", "2i", 0.1074, 0.1117, 0.6676], ["C", "2i", 0.1126, 0.2093, 0.5547], ["C", "2i", 0.2548, 0.6718, 0.1502], ["C", "2i", 0.2634, 0.8059, 0.0691], ["C", "2i", 0.3468, 0.7477, 0.3222], ["C", "2i", 0.3691, 0.0113, 0.1643], ["C", "2i", 0.4497, 0.9564, 0.408], ["H", "2i", 0.1781, 0.5102, 0.0806], ["H", "2i", 0.1928, 0.7541, 0.9354], ["H", "2i", 0.3417, 0.6486, 0.3902], ["H", "2i", 0.3796, 0.1207, 0.1049], ["N", "2i", 0.4625, 0.0863, 0.3289], ["Br", "2i", 0.2681, 0.4869, 0.6224], ["F", "2i", 0.0078, 0.1821, 0.2732], ["F", "2i", 0.2107, 0.2148, 0.8301]], "relaxed_in": "r²SCAN+rVV10", "starting_structure": "a measured one from the Crystallography Open Database"}, "ground_state": {"method": "r²SCAN+rVV10", "program": "our DFT code", "energy_above_hull_meV_per_atom": 350, "magnetic_order": "none"}, "notes_on_the_results": {"notes": ["The basins leave out 4% of the cell, where the density is under 0.001 electrons per bohr³."]}, "run_times": {"this_property": ["Our DFT code, r²SCAN+rVV10 single point with Bader charges (32 atoms, 120 k-points): 21 s on 16 vCPUs (AMD EPYC)."]}}